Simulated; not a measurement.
{"formula": "HfNi11P", "space_group": "C2/m", "property": "orbital make-up of the electronic states", "method": {"name": "r²SCAN, with Löwdin's projections of the states", "program": "our DFT code", "known_error": "In our tests on 61 crystals, our DFT code and VASP agreed within 0.05 eV on a centre and 1 point on a share nine times in ten, but another choice of orbitals often changes a share by 10 to 60% of itself, and typically moves a centre by 0.1 eV, or by 0.3 for an early metal's d and 0.7 for a metal's p."}, "notes": ["Our DFT code projects the states on free atoms' orbitals, made orthogonal by Löwdin's method, and our own script averages over energy, so counts and shares are approximate.", "A shell's centre is the mean energy of the middle 80% of its filled states, over all its element's atoms, and its marks are the means around their 10% and 90% points. Its count includes its share of the bonds, so a formally empty shell has one too.", "Energies are from the Fermi level, and states are counted down to −12 eV, or −17 for Hf 5d and P 3p. A shell may have gaps between its marks, so its centre is a mean and needn't be a level. Weight in a distant band can pull a mark far out, and the centre too.", "Densities of states are of both spins, and are converged to about 5%, except beside narrow peaks and in dips. Those at the Fermi level are averaged over about 0.1 eV, so beside a steep edge they take in its tail.", "The rest of the states lies in shells that aren't named, such as most elements' outer s, or in no orbital, as between the atoms. Most metals' empty p shells aren't projected on, so their neighbours' counts and shares take in part of that weight.", "These states are calculated without spin–orbit coupling, which would split Hf 5d.", "The remaining notes are on the crystal's structure and ground state.", "r²SCAN can give a metal moments that are too large, or that the real one lacks, and can choose the wrong order."], "values": {"filled_shells": {"Hf 5d": {"electrons_per_atom": 3.0, "centre_eV": -3.13, "lower_mark_eV": -5.9, "upper_mark_eV": -0.9}, "Ni 3d": {"electrons_per_atom": 8.8, "centre_eV": -2.17, "lower_mark_eV": -4.1, "upper_mark_eV": -0.6}, "P 3p": {"electrons_per_atom": 3.8, "centre_eV": -6.12, "lower_mark_eV": -8.0, "upper_mark_eV": -2.4}}, "states_at_the_fermi_level_per_eV_per_atom": 1.01, "mean_states_per_eV_per_atom_in_ranges_from_the_fermi_level": {"−1.5 to 0 eV": 1.9, "−0.3 to 0 eV": 1.15, "0 to 0.3 eV": 0.9, "0 to 1.5 eV": 0.6}, "shares_at_the_fermi_level_percent": {"Ni 3d": 88, "Hf 5d": 3, "P 3p": 2, "the rest": 7}, "states_at_the_fermi_level_per_eV_per_atom_of_its_element": {"Hf 5d": 0.35, "Ni 3d": 1.06, "P 3p": 0.27}}, "structure": {"cell": {"a": 4.565, "b": 11.379, "c": 5.971, "beta": 109.1}, "sites": [["Hf", "2a", 0, 0, 0], ["Ni", "2c", 0, 0, 0.5], ["Ni", "4e", 0.25, 0.25, 0], ["Ni", "8j", 0.0899, 0.3929, 0.2216], ["Ni", "8j", 0.1528, 0.1773, 0.3495], ["P", "2d", 0, 0.5, 0.5]], "relaxed_in": "r²SCAN", "starting_structure": "a calculated one from the Alexandria database"}, "ground_state": {"method": "r²SCAN", "program": "our DFT code", "energy_above_hull_meV_per_atom": 67, "magnetic_order": "ferromagnetic"}, "notes_on_the_results": {"notes": ["Within 1.5 eV of the Fermi level the density of states, per eV and atom and averaged over about 0.1 eV, is highest (2.48) at −0.90 eV. Within 1.5 eV of the Fermi level it is lowest (0.47) at +1.00 eV."]}, "run_times": {"this_property": ["Our DFT code, r²SCAN single point with density of states (13 atoms, 567 k-points, 3,072-point k-mesh for the density of states, spin-polarised): 5.8 min on 16 vCPUs (Intel Xeon)."]}}